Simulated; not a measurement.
{"step": "SiH3N(CH3)2* → N(CH3)2* + SiH3*", "covered_by": "CH3O*, 12 in the cell, or 7.9 a nm²", "face": "TaSi₂(10-12)", "about": "Part of a network of reactions for the thermal atomic layer deposition of TaSi2 on itself. The slab was cut from the crystal at rev-vdW-DF2's lattice (a = 4.800, c = 6.586 Å), and is 7.6 Å thick, with its lowest 52% of atoms held and Si outermost. In rev-vdW-DF2 it had the lowest surface energy of 24 endings of 6 low-index faces that aren't polar, each in its smallest cell, at chemical potentials midway between those of the film's equilibria with its two neighbouring solids. In rev-vdW-DF2's tests of this slab with Cl, CO and an adatom, a finer k-mesh than the energies' moved an energy of adsorption by up to 0.009 eV (0.6%), a wider cell (where the site was the same) by 0.01 eV (0.7%), and more held layers by 0.06 eV (3.8%), where the percentages are of those energies' mean size.", "method": "Plane-wave PAW DFT in our DFT code. rev-vdW-DF2 made the structures and vibrations, from starts that learned potentials proposed, and r²SCAN+rVV10, optB88-vdW and RPBE are single points on those structures. optB88-vdW is close kin to rev-vdW-DF2, so their agreement shows little. RPBE has no dispersion, so it binds large fragments too weakly, to the slab and to each other. A star marks what is adsorbed. Energies are electronic, with no zero-point energy unless they say so. PET-MAD ran with D3 dispersion. The slab is Ta27Si60, with its lowest 45 atoms held, in a cell of 1.53 nm² by 25 Å, with a dipole correction. Its k-mesh is 2×2 shifted for structures and 3×3 shifted for energies, which are extrapolated from a Gaussian smearing of 0.2 eV. Each energy had a search for lower electronic states. rev-vdW-DF2's also tested for a magnet, and the other methods have spin only where it found one. In a bond or a structure the slab's atoms are marked (s) and the layer's (l), and z is from the slab's highest atom under the layer alone. Atoms count as bonded within 1.22 times the sum of their covalent radii plus 0.1 Å, and hollows of different stacking aren't told apart. Wavenumbers are with the slab held still, so by the reduced mass the stretch of a bond to one of its atoms is too low, by up to about half where that atom is much the lighter. The layer is held still too, so the stretch of a heavy atom's bond to one of its light atoms can be several times too low. The layer's copies are spectators, and whatever the equation names is added to them. Every structure has that same count, which stay whole on the slab but are arranged anew, and its energy is taken against the layer alone, as its own search arranged it, which needn't be the lowest way. What is added can squeeze the spectators into the rest of a small cell, which can cost more than on a wide face at this coverage. Only a metal atom that is added, bare or in a complex, may bond to spectators, and not if one of its ligands is their like. Any other bond to one counts as another species, and so as another step. Whether such a layer would form, or last at a process's temperature, isn't tested here. Each reactant and product is at its lowest found, in a cell of its own with the whole layer. But SiH3N(CH3)2* was sought by landing the free molecule, so a lower form may lie behind a barrier. A path may pass through such a form, and the values still count from the given one.", "the_layer_alone_in_rev-vdW-DF2": {"copies_by_their_bonds": {"O to 1 Si and 1 Ta": 7, "O to 1 Si": 5}, "it_rebuilds_the_face": "It moves atoms of the slab by up to about 1.5 Å."}, "search": "The learned potential PET-MAD began 18 scans and 40 guesses with the bonds half made, tried tops in 112 further arrangements of the spectators, and refined the lowest. DFT tried 3 of its lowest paths, and a lower one may exist. Moves between sites, of the spectators too, are taken to be faster than the step.", "known_errors": ["Against 15 barriers of small molecules on Ru, Rh, Ir and NiAl, derived from measurements (three are those of functionals that match molecular beams, one of them RPBE), the mean absolute error was 0.41 eV (46% of the mean size) in rev-vdW-DF2, 0.50 (55%) in r²SCAN+rVV10, 0.35 (39%) in optB88-vdW and 0.16 (18%) in RPBE. On average rev-vdW-DF2 put the 7 from the gas 0.56 eV (77%) too low, the 5 splittings on the surface 0.29 eV (31%) too low and the 3 recombinations 0.28 eV (22%) too high. In rev-vdW-DF2, 29 differences between them of over 0.2 eV (0.87 on average) were 58% off, and 86% had the right sign. So rev-vdW-DF2 missed our pass mark (0.2 eV and 25%, with differences under 50% off and 85% right in sign). RPBE met it. Trends between faces are barely tested. No measured case had a halogen, a precursor or a large ligand, or was on Mo or a silicide.", "That check is of clean faces. Among spectators only two values were checked, water's binding among O on Ru and CO's barrier to burning among O on Rh (with 0.44 of a layer, against the measured 0.5), and the mean absolute error was 0.18 eV (20% of the mean size) in rev-vdW-DF2, 0.33 (37%) in r²SCAN+rVV10, 0.18 (21%) in optB88-vdW and 0.27 (30%) in RPBE. These are too few for a pass.", "A lower arrangement may exist. A fragment that is no step's reactant has seldom had such a start.", "Of 161 random states and tops on covered faces, a search twice as long from another seed found one lower by over 0.1 eV for 29 (18%), by 1.12 eV at most, and only a higher one for 25. It found one for 1 of the 2 that had none.", "In 14 random cases with no spin in the narrower cells, VASP's r²SCAN+rVV10 gave the saddles' heights over their two ends within 0.008 eV of this program's on average (1.0% of their mean size), and 0.04 eV at worst."], "outcome": "On the lowest proposed path DFT couldn't converge this step's saddle, so the barrier is only an estimate, which may be too high or too low. The top is no stationary point: DFT relaxed it with its reacting coordinates held where PET-MAD's path was highest, and with springs on any other bond within the adsorbate that was about to part. ", "top_above_the_reactants_eV": {"clean": {"rev-vdW-DF2": 0.3, "r²SCAN+rVV10": 0.37, "optB88-vdW": 0.31, "RPBE": 0.34}}, "top_above_the_free_molecule_eV": {"clean": {"rev-vdW-DF2": -1.36, "r²SCAN+rVV10": -1.46, "optB88-vdW": -1.17, "RPBE": -0.17}}, "in_rev-vdW-DF2": {"apart": {"SiH3N(CH3)2*": "it lies clear of the slab", "SiH3*": "Si to 1 Si"}, "at_the_top": {"bonds_to_the_slab_Å": {"N5–Si(s)": [1.84], "Si10–Si(s)": [2.48, 2.49], "Si10–Ta(s)": [2.67, 2.73], "H11–Ta(s)": [1.86], "H13–Ta(s)": [1.83]}, "own_bonds_Å": {"C1–N5": 1.46, "N5–C6": 1.46, "N5–Si10": 2.27, "Si10–H11": 1.77, "Si10–H12": 1.51, "Si10–H13": 1.76}, "bader_charge_e": -1.12, "bader_charges_e": {"C1": 0.31, "N5": -1.4, "C6": 0.29, "Si10": 1.23}, "work_function_eV": {"the_layer_alone": 3.1, "with_it": 2.94}, "wavenumbers_cm-1": "22i 146 153 188 221 236 253 276 296 315 396 482 519 620 629 864 924 953 1041 1072 1121 1144 1220 1243 1376 1406 1418 1436 1447 1452 1600 1625 2013 2874 2888 2924 3024 3093 3095", "to_the_nearest_spectators_Å": ["H13–H(l) 1.73", "H11–H(l) 1.87", "H8–O(l) 2.08"], "structure_Å": "C1 0.00 0.00 1.41; H2 -0.77 0.76 1.66; H3 -0.49 -0.78 0.82; H4 0.39 -0.42 2.36; N5 1.06 0.61 0.62; C6 1.53 1.83 1.29; H7 2.20 1.54 2.12; H8 0.68 2.39 1.68; H9 2.08 2.48 0.59; Si10 3.03 -0.35 0.04; H11 3.63 1.30 -0.20; H12 3.33 -0.17 1.51; H13 4.74 -0.78 0.09; Si(s) 1.04 0.42 -1.21; Ta(s) 3.48 1.23 -2.06; Ta(s) 4.89 -1.56 -1.56; Si(s) 2.54 -2.71 -0.59; H(l) 5.90 -0.96 1.37; H(l) 4.42 2.06 1.30; O(l) -1.04 3.22 0.86"}}, "notes": ["SiH3N(CH3)2* is bound differently on the clean face (N to 1 Si; Si to 1 Si and 2 Ta; H to 1 Ta (×2)), so the two faces' values are of unlike states.", "In RPBE the reactant lies above the free molecule at this structure, so barriers and rates from that state mean little there."], "doubts": ["Some of these results are doubtful; see the notes after them."], "notes_on_the_results": {"doubts": ["SiH3N(CH3)2*, with the layer, moves an atom of the slab by about 1.32 Å, so it doesn't simply lie on the face as that was cut.", "In rev-vdW-DF2 2 of 5 starts of SiH3N(CH3)2* didn't stay as they were. The lowest of those became SiH2N(CH3)2* + H*, 0.39 eV above the given state, which may be short-lived.", "On PET-MAD 25 of 112 starts of SiH3N(CH3)2* broke up, so it may split where it reaches the slab, as most of those starts put it in a ready hole in the layer. Its state is only the lowest that stayed whole.", "In rev-vdW-DF2 1 of 3 starts of SiH3N(CH3)2* on the clean face didn't stay as they were. The lowest of those became SiH2N(CH3)2* + H*, 0.13 eV above the given state, which may be short-lived.", "SiH3*, with the layer, moves an atom of the slab by about 1.44 Å, so it doesn't simply lie on the face as that was cut.", "Another path has a saddle in rev-vdW-DF2, at +0.69 eV from this top."]}, "run_times": ["a search for a fragment's layers with the learned potential PET-MAD (197 atoms): 11,168 s on 16 vCPUs (AMD EPYC).", "anneals by molecular dynamics, and relaxations with a learned potential, and not DFT (147 atoms): 72 s on one shared H100.", "relaxations with a learned potential, and not DFT (147 atoms): 4 s on one shared H100.", "rev-vdW-DF2 relaxation of a slab in our DFT code, 5 runs (147 atoms): 308 to 1,232 s each on 16 vCPUs (AMD EPYC, Intel Xeon).", "rev-vdW-DF2 single point on a slab in our DFT code, with a search for lower electronic states, 5 runs (147 to 160 atoms): 45 to 1,372 s each on 16 vCPUs (AMD EPYC, Intel Xeon).", "a search for a fragment's poses with the learned potential PET-MAD (100 atoms): 940 s on 16 vCPUs (AMD EPYC).", "a search for a step's saddles with the learned potential PET-MAD, 2 runs (100 to 160 atoms): 526 to 4,848 s each on 16 vCPUs (AMD EPYC).", "a search for a fragment's poses among spectators with the learned potential PET-MAD (160 atoms): 4,009 s on 16 vCPUs (Intel Xeon).", "rev-vdW-DF2 search for a saddle and its ends in our DFT code, with the learned potential PET-MAD choosing the steps (160 atoms): 2,450 s on 16 vCPUs (AMD EPYC).", "r²SCAN+rVV10 single point on a slab in our DFT code, with a search for lower electronic states, 3 runs (147 to 160 atoms): 237 to 724 s each on 16 vCPUs (AMD EPYC, Intel Xeon).", "optB88-vdW single point on a slab in our DFT code, with a search for lower electronic states, 3 runs (147 to 160 atoms): 154 to 335 s each on 16 vCPUs (AMD EPYC, Intel Xeon).", "RPBE single point on a slab in our DFT code, with a search for lower electronic states, 3 runs (147 to 160 atoms): 90 to 588 s each on 16 vCPUs (AMD EPYC, Intel Xeon).", "rev-vdW-DF2 force constants of an adsorbate by finite differences in our DFT code, 3 runs (160 atoms): 547 to 1,540 s each on 16 vCPUs (AMD EPYC, Intel Xeon)."]}